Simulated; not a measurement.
{"formula": "TlBiHgCl6", "space_group": "P-31c", "property": "electric field gradients and quadrupole couplings", "method": {"name": "r²SCAN+rVV10", "program": "dft", "known_error": "These runs use's own PAW data, which differ from the ground state's."}, "notes": ["Spin–orbit coupling is left out, which can move the gradients at and beside Tl, Bi and Hg. In our tests it moved some heavy elements' by next to nothing, and Bi's in Bi₂Se₃ by over half.", "We haven't compared a gradient at Tl and Hg with measurement, so the known error doesn't cover it.", "The remaining notes are on the crystal's structure and ground state.", "Without spin–orbit coupling, the gap in r²SCAN+rVV10 of a compound of Pb, Bi or Po can be far wider than the real one, as it is in PbTe and Bi₂Te₃.", "With spin–orbit coupling a gap in r²SCAN+rVV10 is usually too narrow, so it needn't be nearer the real one than the gap without."], "structure": {"cell": {"a": 7.003, "c": 13.265}, "sites": [["Tl", "2b", 0, 0, 0], ["Bi", "2c", "1/3", "2/3", 0.25], ["Hg", "2d", "2/3", "1/3", 0.25], ["Cl", "12i", 0.0048, 0.3756, 0.6326]], "relaxed_in": "r²SCAN+rVV10", "starting_structure": "a calculated one from the Alexandria database"}, "values": {"sites": {"Tl": {"Vzz_1e21_V_per_m2": 0.115, "asymmetry": 0.0}, "Bi": {"Vzz_1e21_V_per_m2": 1.66, "asymmetry": 0.0, "Vzz_axis": "along c", "isotope": "209Bi", "quadrupole_coupling_size_MHz": 17.0, "highest_NQR_line_MHz": 2.83}, "Hg": {"Vzz_1e21_V_per_m2": 0.027, "asymmetry": 0.0, "isotope": "201Hg", "quadrupole_coupling_size_MHz": 0.253, "highest_NQR_line_MHz": 0.126}, "Cl": {"Vzz_1e21_V_per_m2": -9.68, "asymmetry": 0.35, "isotope": "35Cl", "quadrupole_coupling_size_MHz": 19.1, "highest_NQR_line_MHz": 9.76}}}, "ground_state": {"method": "r²SCAN+rVV10", "program": "dft", "energy_above_hull_meV_per_atom": 44, "magnetic_order": "none"}, "notes_on_the_results": {"notes": ["The gradients are for atoms at rest. Vzz is the tensor's principal value of largest size. A coupling is the size of eQVzz/h, for the isotope's tabulated quadrupole moment Q (Stone, IAEA, INDC(NDS)-0833, 2021, and for Bi arXiv:2503.19488).", "By Löwdin's projections in the DFT code, Bi's p orbital along the axis of Vzz holds 0.60 electrons, and the two across it 0.61 each on average. These counts move charge from anions to cations, so they compare only between sites with like neighbours, and to about 0.03 electron. In our tests an imbalance of under 0.2 electron followed the gradient poorly."]}, "run_times": {"this_property": ["r²SCAN+rVV10 single point with electric field gradients (18 atoms, 75 k-points): 36 s on 4 vCPUs (Intel Xeon).", "r²SCAN+rVV10 single point (18 atoms, 75 k-points): 36 s on 4 vCPUs (Intel Xeon).", "Together these used 4.8 vCPU-minutes."]}}